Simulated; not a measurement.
{"formula": "InSn4As5", "space_group": "R3m", "property": "Bader charges", "method": {"name": "r²SCAN+rVV10, with Bader's analysis of the density", "program": "our DFT code", "known_error": "In our tests on over 100 crystals, our DFT code's and VASP's mean charges of an element differed by 0.01 e in the median, and by about 0.3 e at most, in perchlorates, where our DFT code's match a calculation with all the electrons."}, "notes": ["Sites are numbered by element in the order of the structure's list, and are given only where an element's atoms differ by 0.05 e or more.", "A Bader charge is not an oxidation state: in a salt it's usually smaller, and in an alloy it also counts how the atoms share the space.", "Our own script averages the atoms' charges, and gives any maximum of the density on a bond between two like atoms of a non-metal or metalloid to those atoms.", "The values leave out spin–orbit coupling."], "caution": "The crystal's structure or ground state is in some doubt; see the notes after the results.", "structure": {"cell": {"a": 4.119, "c": 65.685}, "sites": [["In", "3a", 0, 0, 0], ["Sn", "3a", 0, 0, 0.1947], ["Sn", "3a", 0, 0, 0.3887], ["Sn", "3a", 0, 0, 0.6074], ["Sn", "3a", 0, 0, 0.8017], ["As", "3a", 0, 0, 0.155], ["As", "3a", 0, 0, 0.3492], ["As", "3a", 0, 0, 0.546], ["As", "3a", 0, 0, 0.7399], ["As", "3a", 0, 0, 0.9606]], "relaxed_in": "r²SCAN+rVV10", "starting_structure": "a calculated one from the Alexandria database"}, "values": {"mean_charges_e": {"In": 0.82, "Sn": 0.68, "As": -0.7}, "charges_of_unlike_sites_e": {"Sn1": 0.76, "Sn2": 0.76, "Sn3": 0.59, "Sn4": 0.59, "As1": -0.78, "As2": -0.8, "As3": -0.56, "As4": -0.56, "As5": -0.81}, "mean_basin_volumes_Å3": {"In": 22.6, "Sn": 31.5, "As": 33.7}}, "ground_state": {"method": "r²SCAN+rVV10", "program": "our DFT code", "energy_above_hull_meV_per_atom": 106, "magnetic_order": "none"}, "notes_on_the_results": {"notes": ["The remaining notes are on the crystal's structure and ground state.", "In r²SCAN+rVV10, a gap as narrow as this crystal's is often half the real one, or less."]}, "run_times": {"this_property": ["Our DFT code, r²SCAN+rVV10 single point with Bader charges (10 atoms, 169 k-points): 61 s on 4 vCPUs (AMD EPYC)."]}}